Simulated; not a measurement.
{"formula": "Ca2IrZn3", "space_group": "R-3m", "property": "optical response and colour of a metal", "method": {"name": "r²SCAN", "program": "dft", "known_error": "In our tests on 21 metals, its reflectance near 633 nm missed the measured one by 4 percentage points in the median, but by 19 to 28 in copper, TiN and AuAl₂, and in an earlier test by 38 in VN."}, "notes": ["The spectrum is that of independent particles, without local fields or spin–orbit coupling. The free electrons' damping isn't calculated, but taken as 0.1 eV. The transitions between bands are smeared by 0.1 eV, and their lifetimes, which would smooth peaks and dips, are left out.", "A reflectance is a flat surface's at normal incidence, and the colour is that of its mirror reflection in daylight. They and ε are means over polarisations. The film is free-standing and has that mean ε, and the sunlight is AM1.5G. The sphere is far smaller than the wavelength, and a value for a range is a mean over photon energy.", "The lowest plasmon is taken as the first energy at which ε₁ rises through zero with an ε₂ under 2, or under 5 if that zero is sharp. The strongest peak of energy loss can lie far higher. Over 8 eV ε₁ often grazes zero, so the plasmon can be many eV wide, and another zero could have counted. Its energy hasn't been tested against measurement."], "values": {"unscreened_plasma_energy_of_free_electrons_eV": 4.44, "least_unscreened_plasma_energy_over_polarisations_eV": 4.29, "polarisation_of_plasmon_and_onset": "none, as they are those of the mean ε", "lowest_plasmon_eV": 11.98, "interband_onset_eV": null, "reflectance_percent": {"450 nm": 51, "550 nm": 59, "633 nm": 64, "650 nm": 64}, "permittivity_at_633_nm": {"ε1": -9.6, "ε2": 17}, "interband_ε2": {"0.5 eV": 67, "0.75 eV": 41, "1 eV": 28, "1.25 eV": 21, "1.5 eV": 23, "2 eV": 15, "3 eV": 9.1, "5 eV": 4.0}, "plasmonic_quality_−ε1/ε2_at_633_nm": 0.58, "colour_CIELAB": {"L*": 82, "a*": 1, "b*": 8, "C*": 8}, "sunlight_absorbed_by_an_opaque_piece_percent": 37, "daylight_through_a_10_nm_film_percent": 32, "width_of_hyperbolic_range_eV": 0.0, "absorption_of_a_small_sphere_in_water_um2_per_um3": {"400 to 700 nm": 22, "700 to 1350 nm": 6.0}, "mean_interband_ε2_from_800_to_2500_nm": 32}, "structure": {"cell": {"a": 5.397, "c": 13.117}, "sites": [["Ca", "6c", 0, 0, 0.3714], ["Ir", "3a", 0, 0, 0], ["Zn", "9d", 0.5, 0, 0.5]], "relaxed_in": "r²SCAN", "starting_structure": "a calculated one, made by putting other elements into a structure from the Materials Project or the Crystallography Open Database and relaxing it with the learned potential PET-OMat"}, "ground_state": {"method": "r²SCAN", "program": "dft", "energy_above_hull_meV_per_atom": 27, "magnetic_order": "none"}, "notes_on_the_results": {"notes": ["The free electrons' plasma energy is 4.44 eV (4.5 across c and 4.3 along c). The mean ε₁ first rises through zero at 4.87 eV, but with an ε₂ of 3.5 that is too damped to count as a plasmon. With such a loss a zero counts only if its width is under a fifth of its energy, and this one's width is 1.07 eV. The lowest zero that is sharp, or has little loss, is the plasmon at 11.98 eV. By axis, the lowest plasmons are: none under 8 eV (a zero at 4.89 eV is too damped) across c and 4.83 eV along c.", "Up to 8 eV, the mean ε₂ of the transitions between bands has a local peak of 5.3 at 5.6 eV. It is already over 1 at 0.3 eV, the lowest energy that is looked at, so no onset is given. A clear window, in which it stays under 1 just above the plasmon, is looked for only where the plasmon lies under 5 eV.", "At 633 nm, by axis, ε is −6.3 + 17i across c and −16 + 16i along c. Depending on the polarisation, it reflects 59% across c and 73% along c, a contrast of 14 points.", "Between 0.5 and 5 eV, a small sphere of it in water absorbs with its most prominent peak at 4.60 eV, where its cross-section for each volume is 97 μm² per μm³ and ε is −1.5 + 2.3i. The sphere's plasmon needs ε₁ near −3.5 and a small ε₂.", "From 5.44 eV to 6.48 eV, ε₁ is negative for one polarisation and positive for another, and that is the widest of several such stretches. But to count as hyperbolic it has to be larger in size than ε₂ in both, and no such range is 0.05 eV wide. Within that stretch it comes nearest at 5.72 eV, where ε is −1.1 + 5.3i across c and 0.99 + 4.7i along c.", "The remaining notes are on the crystal's structure and ground state.", "The crystal lies 27 meV per atom above another structure of this formula, one from Alexandria in space group P6_3/mmc."]}, "run_times": {"this_property": ["r²SCAN single point with independent-particle optics (6 atoms, 8×8×8 k-mesh, 48 empty bands, k·p interpolation between the k-points): 6.4 min on 4 vCPUs (AMD EPYC)."]}}